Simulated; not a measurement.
{"formula": "Sc4As3P", "space_group": "Cmmm", "property": "optical response and colour of a metal", "method": {"name": "r²SCAN", "program": "dft", "known_error": "In our tests on 21 metals, its reflectance near 633 nm missed the measured one by 4 percentage points in the median, but by 19 to 28 in copper, TiN and AuAl₂, and in an earlier test by 38 in VN."}, "notes": ["The spectrum is that of independent particles, without local fields or spin–orbit coupling. The free electrons' damping isn't calculated, but taken as 0.1 eV. The transitions between bands are smeared by 0.1 eV, and their lifetimes, which would smooth peaks and dips, are left out.", "A reflectance is a flat surface's at normal incidence, and the colour is that of its mirror reflection in daylight. They and ε are means over polarisations. The film is free-standing and has that mean ε, and the sunlight is AM1.5G. The sphere is far smaller than the wavelength, and a value for a range is a mean over photon energy.", "The lowest plasmon is taken as the first energy at which ε₁ rises through zero with an ε₂ under 2, or under 5 if that zero is sharp. The strongest peak of energy loss can lie far higher."], "values": {"unscreened_plasma_energy_of_free_electrons_eV": 2.56, "polarisation_of_plasmon_and_onset": "none, as they are those of the mean ε", "lowest_plasmon_eV": 0.64, "interband_onset_eV": null, "width_of_clear_window_above_plasmon_eV": 0.0, "reflectance_percent": {"450 nm": 40, "550 nm": 41, "633 nm": 42, "650 nm": 43}, "permittivity_at_633_nm": {"ε1": 8.4, "ε2": 14}, "interband_ε2": {"0.5 eV": 3.4, "0.75 eV": 0.61, "1 eV": 4.1, "1.25 eV": 16, "1.5 eV": 16, "2 eV": 14, "3 eV": 12, "5 eV": 8.5}, "colour_CIELAB": {"L*": 70, "a*": 0, "b*": 2, "C*": 2}, "sunlight_absorbed_by_an_opaque_piece_percent": 58, "daylight_through_a_10_nm_film_percent": 32, "width_of_hyperbolic_range_eV": 0.0, "absorption_of_a_small_sphere_in_water_um2_per_um3": {"400 to 700 nm": 12, "700 to 1350 nm": 3.8}, "mean_interband_ε2_from_800_to_2500_nm": 7.9}, "structure": {"cell": {"a": 7.685, "b": 10.874, "c": 3.844}, "sites": [["Sc", "4g", 0.245, 0, 0], ["Sc", "4j", 0, 0.2475, 0.5], ["As", "2c", 0.5, 0, 0.5], ["As", "4e", 0.25, 0.25, 0], ["P", "2d", 0, 0, 0.5]], "relaxed_in": "r²SCAN", "starting_structure": "a calculated one from the Alexandria database"}, "ground_state": {"method": "r²SCAN", "program": "dft", "energy_above_hull_meV_per_atom": 4, "magnetic_order": "none"}, "notes_on_the_results": {"notes": ["The free electrons' plasma energy is 2.56 eV (2.5 along a, 2.6 along b and 2.5 along c). With the transitions between bands, the lowest plasmon lies at 0.64 eV, where the mean ε₁ rises through zero and ε₂, with the free electrons' part, is 3.8. With such a loss a zero counts only if its width is under a fifth of its energy, and this one's width is 0.11 eV, which depends on the assumed damping.", "Up to 8 eV, the mean ε₂ of the transitions between bands has local peaks of 16 at 1.4 eV and 8.0 at 7.0 eV. It is already over 1 at 0.3 eV, the lowest energy that is looked at, so no onset is given. But it falls under 1 higher up. Counting only energies below 5 eV, it stays there longest from 0.68 eV, and that stretch ends at 0.91 eV. It is over 1 at the plasmon, so no clear window, in which it would stay under 1, opens there.", "Between 0.5 and 5 eV, a small sphere of it in water absorbs with its most prominent peak at 0.60 eV, where its cross-section for each volume is 13 μm² per μm³ and ε is −2.7 + 4.6i for the polarisation that absorbs most. By 5 eV that cross-section has risen further, to 61. The sphere's plasmon needs ε₁ near −3.5 and a small ε₂."]}, "run_times": {"this_property": ["r²SCAN single point with independent-particle optics (8 atoms, 384 k-points, 67 empty bands, k·p interpolation between the k-points): 31 min on 4 vCPUs (AMD EPYC)."]}}